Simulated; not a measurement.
{"formula": "La8Bi5As", "space_group": "I-4", "property": "relaxed structure and formation energy", "method": {"name": "r²SCAN+rVV10", "program": "our DFT code", "known_error": "On compounds with a large volume per atom in our tests, it missed measured formation enthalpies by 0.06 eV per atom and volumes by 1.7% on average. Its competing phases and elements may have used any of our builds. Put on one zero, their energies agreed within 0.13 meV per atom in nine of ten, but about one magnetic run in fifty ended in another state."}, "notes": ["A learned potential took the relaxation's first steps, and DFT finished it. No distortion of lower symmetry was looked for, except any that an order of spins or orbitals brings, so the crystal may be unstable against one.", "The values with spin–orbit coupling rest on a further run, with no atom moved and the spins started along c. All the others leave it out. In our tests on six compounds, our DFT code and VASP differed by 0.01 eV per atom on average in the coupling's effect on the formation energy.", "The hull is built from a list of measured and predicted phases of these elements, in the same method. Most of those were relaxed by a learned potential and then loosely by DFT, which in a few left the potential's cell as it was.", "Without spin–orbit coupling, which lowers free atoms of Tl, Pb, Bi and Po, the cohesive energy is too high.", "The states at the Fermi level are averaged over about 0.1 eV.", "A label such as La1 counts that element's sites, in the structure's order.", "The formation energy is relative to double hcp La, rhombohedral Bi and grey As.", "Our list of phases has no other structure of this formula, so none was compared."], "caution": "Some of these results are doubtful; see the notes after them.", "values": {"formation_energy_eV_per_atom": -1.185, "energy_above_hull_meV_per_atom": 35, "cohesive_energy_eV_per_atom": 4.73, "band_gap_eV": 0.0, "states_at_fermi_level_per_eV_per_atom": 0.91, "unenhanced_sommerfeld_coefficient_mJ_per_K2_per_mol_of_atoms": 2.14, "density_g_per_cm3": 8.0, "volume_Å3_per_atom": 33.06, "magnetic_order": "ferromagnetic", "kind_of_order_is_decided_in_this_method": true, "net_moment_μB_per_formula_unit": 3.88, "formation_energy_with_spin_orbit_eV_per_atom": -1.17, "band_gap_with_spin_orbit_eV": 0.0, "states_at_fermi_level_with_spin_orbit_per_eV_per_atom": 0.9, "dimensions_of_bonding": 3, "is_polar": false, "nearest_neighbours_Å": {"La–As": 3.06, "La–Bi": 3.24}, "neighbours": {"La1": "5 Bi at 3.24 to 3.56 Å, 1 As at 3.49 Å and 3 La (1 at 3.64, 1 at 3.70 and 1 at 3.79 Å)", "La2": "1 As at 3.06 Å, 5 Bi at 3.26 to 3.58 Å and 2 La at 3.64 and 3.79 Å", "Bi1": "8 La (4 at 3.24 and 4 at 3.57 Å)", "Bi2": "8 La at 3.26 to 3.58 Å", "As": "8 La (4 at 3.06 and 4 at 3.49 Å)"}, "lowest_mixture_of_other_formulas": [{"formula": "LaBi", "space_group": "Fm-3m", "share_of_atoms": 0.429, "formation_energy_eV_per_atom": -1.305, "structure_is_from": "the Materials Project"}, {"formula": "La2Bi", "space_group": "I4/mmm", "share_of_atoms": 0.375, "formation_energy_eV_per_atom": -0.93, "structure_is_from": "the Materials Project"}, {"formula": "La6BiAs4", "space_group": "Cmcm", "share_of_atoms": 0.196, "formation_energy_eV_per_atom": -1.588, "structure_is_from": "Alexandria"}], "energy_above_that_mixture_meV_per_atom": 35}, "structure": {"cell": {"a": 9.713, "c": 9.812}, "sites": [["La", "8g", 0.0694, 0.3226, 0.949], ["La", "8g", 0.0717, 0.1976, 0.2988], ["Bi", "2a", 0, 0, 0], ["Bi", "8g", 0.1186, 0.2456, 0.6261], ["As", "2c", 0, 0.5, 0.25]], "relaxed_in": "r²SCAN+rVV10", "before_relaxation": {"source": "a calculated one from the Alexandria database", "space_group": "I-4", "cell": {"a": 9.74, "c": 9.841}, "sites": [["La", "8g", 0.0695, 0.3245, 0.9514], ["La", "8g", 0.0726, 0.1979, 0.2991], ["Bi", "2a", 0, 0, 0], ["Bi", "8g", 0.1184, 0.2452, 0.6275], ["As", "2c", 0, 0.5, 0.25]]}}, "notes_on_the_results": {"notes": ["DFT often gives a metal weak moments that the real one lacks, so this one's may not be real."]}, "run_times": {"relaxation_and_ground_state": ["The learned potential PET-MAD, first guess at the structure, which DFT may not use (14 atoms): 12 s on 4 vCPUs (AMD EPYC).", "Our DFT code, r²SCAN+rVV10 single point (14 atoms, 3×3×3 k-mesh, spin-polarised): 58 s on 4 vCPUs (Intel Xeon).", "Our DFT code, r²SCAN+rVV10 single point, 45 runs: from 9 s (14 atoms, 96 k-points, light settings) to 3.0 min (14 atoms, 96 k-points, spin-polarised, light settings) on 16 vCPUs (AMD EPYC), summing to 65 min.", "Our DFT code, r²SCAN+rVV10 relaxation, 2 runs (14 atoms, 96 k-points): 21 s (4 steps) and 72 s (spin-polarised, 5 steps) on 16 vCPUs (AMD EPYC).", "Our DFT code, r²SCAN+rVV10 single point with band energies (14 atoms, 192 k-points, bands at 89 k-points, spin-polarised): 2.1 min on 16 vCPUs (AMD EPYC).", "Our DFT code, r²SCAN+rVV10 single point with density of states (14 atoms, 45 k-points, 360-point k-mesh for the density of states, spin-polarised): 39 s on 16 vCPUs (AMD EPYC).", "Our DFT code, r²SCAN+rVV10+SOC single point with density of states (14 atoms, 45 k-points, 360-point k-mesh for the density of states): 2.7 min on 16 vCPUs (AMD EPYC).", "Together these used 19 vCPU-hours."]}}